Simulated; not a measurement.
{"formula": "TiP2S6", "space_group": "Fdd2", "property": "Seebeck coefficient against doping and temperature", "of": {"carriers": "electrons"}, "method": {"name": "Boltzmann equation at a constant relaxation time, on HSE06's bands with spin–orbit coupling, as our own script fitted them to its levels and r²SCAN's", "program": "The DFT code and BoltzTraP2 26.3.1", "known_error": "In our only tests with gaps over 1 eV in r²SCAN, on three oxides and TiCoSb, whose gaps reach 2.2 eV, it fell short of all 14 measured coefficients, typically by a third. Our checks add no k-points between the lines that a note describes, so a value can occasionally be off by several times what they show, above all where many bands cross near an edge, as in a supercell."}, "notes": ["Each mass is that of one parabolic band with as many electrons and the same conductivity or Seebeck coefficient.", "The values without an axis are for grains of all orientations side by side.", "While one sign of carrier conducts, the coefficient depends on how the relaxation time changes with energy, and not on its length. The second set of values has scattering in proportion to the density of states, which in doped crystals missed measurements by more, nearly always falling short, and sometimes had the wrong sign.", "The highest power factor is sought among the dopings of 10¹⁷ to 10²¹ per cm³ that give the coefficient the carriers' own sign, and leave the Fermi level within 0.5 eV of the gap.", "Doping only moves the Fermi level in the static crystal's bands, which is crude at 10²¹ per cm³. Phonon drag and polarons are left out, and whether the crystal can be so doped or so heated isn't calculated.", "The remaining notes are on the crystal's structure and ground state.", "The gap in r²SCAN is typically 20 to 30% too narrow, by our tests."], "caution": "The crystal's structure or ground state is in some doubt; see the notes after the results.", "structure": {"cell": {"a": 7.944, "b": 11.28, "c": 21.172}, "sites": [["Ti", "8a", 0, 0, 0], ["P", "16b", 0.1086, 0.0626, 0.1634], ["S", "16b", 0.0188, 0.2292, 0.1738], ["S", "16b", 0.0308, 0.2723, 0.3293], ["S", "16b", 0.016, 0.2157, 0.9864]], "relaxed_in": "r²SCAN", "starting_structure": "a measured one from the Crystallography Open Database"}, "values": {"net_doping_per_cm3": [1e+18, 1e+19, 1e+20, 1e+21], "seebeck_coefficient_microvolt_per_K": {"300 K": [-692, -494, -299, -116], "600 K": [-753, -555, -357, -158], "900 K": [-782, -584, -385, -185]}, "seebeck_coefficient_with_scattering_by_density_of_states_microvolt_per_K": {"300 K": [-623, -425, -232, -78], "600 K": [-716, -518, -320, -129], "900 K": [-756, -557, -359, -161]}, "seebeck_coefficient_by_axis_microvolt_per_K": {"a": {"300 K": [-680, -482, -287, -112], "600 K": [-760, -562, -364, -170], "900 K": [-796, -597, -399, -202]}, "b": {"300 K": [-704, -505, -310, -126], "600 K": [-762, -564, -365, -166], "900 K": [-795, -596, -398, -199]}, "c": {"300 K": [-692, -494, -298, -114], "600 K": [-748, -550, -352, -151], "900 K": [-773, -575, -376, -174]}}, "conductivity_over_relaxation_time_1e18_per_ohm_m_s": {"300 K": [0.0076, 0.075, 0.73, 5.7], "600 K": [0.0045, 0.045, 0.44, 3.7], "900 K": [0.003, 0.03, 0.3, 2.6]}, "conductivity_over_relaxation_time_by_axis_1e18_per_ohm_m_s": {"a": {"300 K": [0.0038, 0.037, 0.36, 2.6], "600 K": [0.0022, 0.022, 0.21, 1.8], "900 K": [0.0015, 0.015, 0.15, 1.4]}, "b": {"300 K": [0.0047, 0.047, 0.46, 3.9], "600 K": [0.003, 0.03, 0.3, 2.6], "900 K": [0.0022, 0.021, 0.21, 1.9]}, "c": {"300 K": [0.014, 0.14, 1.4, 11], "600 K": [0.0082, 0.082, 0.81, 6.8], "900 K": [0.0054, 0.054, 0.53, 4.6]}}, "fermi_level_above_the_conduction_band_bottom_eV": {"300 K": [-0.15, -0.09, -0.02, 0.05], "600 K": [-0.36, -0.24, -0.12, 0.01], "900 K": [-0.59, -0.41, -0.23, -0.04]}, "conductivity_mass_in_electron_masses": {"300 K": [3.7, 3.7, 3.9, 4.9], "600 K": [6.3, 6.3, 6.4, 7.5], "900 K": [9.3, 9.3, 9.4, 11]}, "seebeck_mass_in_electron_masses": {"300 K": [4.7, 4.7, 4.7, 4.3], "600 K": [3.7, 3.7, 3.7, 3.3], "900 K": [3.1, 3.1, 3.1, 2.8]}, "highest_power_factor_over_relaxation_time_1e10_W_per_m_K2_s": {"300 K": 9.3, "600 K": 9.9, "900 K": 9.1}, "doping_at_that_power_factor_per_cm3": {"300 K": 4e+20, "600 K": 6e+20, "900 K": 9e+20}, "seebeck_coefficient_at_that_power_factor_microvolt_per_K": {"300 K": -178, "600 K": -198, "900 K": -199}, "gap_of_these_bands_eV": 2.38}, "ground_state": {"method": "r²SCAN", "program": "dft", "energy_above_hull_meV_per_atom": 0, "magnetic_order": "none"}, "notes_on_the_results": {"notes": ["The bands are r²SCAN's, corrected by a fit to HSE06's own levels at 36 k-points. Near the edges the fit misses a point that is left out of it by about 3 meV, on average.", "The bands have a gap of 2.38 eV, against a gap of 1.64 eV in r²SCAN with spin–orbit coupling.", "Within 0.3 eV of their bottom, the conduction bands have minima at a point near k = (0.6, 0, 0) (2 valleys), at the zone-boundary point k = (0, 1, 1) (one valley, with one spin, 0.10 eV higher), at a point near k = (0, 0.43, 0) (2 valleys, 0.21 eV higher) and at the zone-boundary point k = (0, 1, 1) (one valley, 0.30 eV higher). Here k is in the reciprocal axes of the conventional cell. Valleys with a barrier of under 15 meV between them count as one. Where the coupling parts the spins, a valley that is named for a point may lie beside it. Where two bands cross, the interpolation can make the crossing look like a valley.", "The sums count the calculated bands' states within 1.2 eV of the band edges, with BoltzTraP2's limit on the Fermi function's argument (fd._FD_XMAX) set to 60. For the second set, our script finds the mean squared velocity at each energy in bins of 0.005 meV, on up to eight randomly shifted k-meshes.", "BoltzTraP2 interpolated the bands from 500 k-points that symmetry leaves distinct, and misses further points near the edges by about 1 meV. The crystal's lattice planes lie up to 10.6 Å apart, so each k-point near a band edge was put on a line of 16 across the zone, at right angles to those planes. As a check, the sums were repeated with lines of half as many, and with a Fourier series that is smoother from one line to the next, each time with other random shifts. That changes the given tables of Seebeck coefficients and conductivities by 1% or less, with a coefficient's size taken as at least 86 μV/K and at most 500.", "The remaining notes are on the crystal's structure and ground state.", "Its volume ends 9% larger and its cell's a ends 7% longer than in the measured structure from which it began, which is beyond the usual error."]}, "run_times": {"this_property": ["r²SCAN+SOC single point with band energies, 8 runs (18 atoms, 24 k-points): from 21 s (bands at 2 k-points) to 3.5 min (bands at 97 k-points) on 16 vCPUs, summing to 15 min.", "Gaussian-process model of a hybrid's correction to the bands, 3 runs: 2 s each on 4 vCPUs (AMD EPYC), summing to 6 s.", "HSE06+SOC single point with band energies, 3 runs (18 atoms, 15 k-points, light settings): from 3.3 min (bands at 9 k-points) to 3.9 min (bands at 12 k-points) on 32 vCPUs (AMD EPYC), summing to 11 min.", "BoltzTraP2, band interpolation and Boltzmann transport, 3 runs (18 atoms, 30 bands): from 21 s (278 irreducible k-points) to 30 s (500 irreducible k-points) on 4 vCPUs (AMD EPYC), summing to 73 s.", "BoltzTraP2, band interpolation and search for valleys (18 atoms, 30 bands, 117 irreducible k-points): 4 s on 4 vCPUs (AMD EPYC).", "Together these used 9.8 vCPU-hours."]}}